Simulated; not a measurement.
{"molecule": "BCl(OH)2", "what": "The cross section and rate for the ionisation of chlorodihydroxyborane by electrons, with its polarisability, in the gas", "formula": "H2BClO2", "ligands": {"OH": "hydroxo"}, "about": "Each species is calculated as one molecule in vacuum, in its lowest form found. Molecules are chosen to fill series, and some have never been made.", "series": ["The ions of MCl(OH)2, in the gas", "The ions of B(OH)2X, in the gas", "The ions of BClX2, in the gas", "The ions of BCl₃₋ₙ(OH)ₙ, in the gas", "The ions of BCl(OH)ₙ, in the gas"], "method": {"structure": "The lowest form found of the neutral, a singlet, from starts that the learned potential OrbMol-v2 proposed. It was relaxed in ωB97X-D3(BJ), in PySCF.", "cross_section": "The binary-encounter-Bethe (BEB) model of Kim and Rudd (Phys. Rev. A 50, 3954), a formula with no fitted constant, on the binding and kinetic energies of Hartree–Fock orbitals from PySCF 2.15.1. Those are in def2-TZVP. The level with the largest share (94%) of the orbital that ωB97X-D3(BJ)'s ion lacks is moved to ωB97M-V's vertical ionisation energy, as is any that lies above that, and the others keep Hartree–Fock's energies, which are often too deep. The rates depend strongly on those levels, so they're rougher than the peak. It's the total over all the ions that a collision gives, but leaves out excitation followed by autoionisation. Orbitals of like energies are listed together. Atoms beyond Ne have that basis uncontracted, and SBKJC core potentials, after Huo and Kim (Chem. Phys. Lett. 319, 576). Ionisation from those cores is left out.", "on_G₀W₀'s_levels": "The same sum, on ωB97X-D3(BJ)'s orbitals in that basis, with their binding energies from PySCF's G₀W₀ (density-fitted, by analytic continuation), and with no level moved. Each estimates a band of the photoelectron spectrum, without spin–orbit coupling, though beyond about 20 eV a real band often breaks up into satellites. Levels that DFT puts deeper than 40 eV only keep DFT's energies, and are marked so. A level's make-up is Löwdin's, in the free atoms' orbitals.", "dipole_and_polarisability": "ωB97M-V without its VV10 term, in PySCF, with all electrons in x2c-TZVPPall and diffuse functions. The polarisability is the electronic part alone, from the dipole in small static fields."}, "checks_against_measurements": ["On 13 measured peak cross sections of main-group molecules (etchants, CO2 and halides of Si, Ga, Ge and Sn), BEB on Hartree–Fock's levels is off by a mean of 1.54 Å² (20.6%), and it misses the limits that were set beforehand (20% in values, 50% in their differences, and 85% of those with the right sign). Its mean signed error is -9.8%, and its largest is 3.71 Å². Its differences between related molecules are 38% off, and 10 of the 11 that are clearly not zero have the right sign. On those 13, BEB on G₀W₀'s levels is off by 22.7%, and misses the limits too. On 7 more (alcohols, oxides of nitrogen and C2H2), which are too few to judge, the two are off by 12.5% and 20.6%, or 16.1% and 19.5% with a rough value for SiMe4.", "The rates, and the cross sections away from the peak, aren't checked.", "On 240 measured photoelectron bands up to 20 eV, of 50 small closed-shell molecules with no metal (matched in order), G₀W₀ is off by a mean of 0.24 eV (1.6%) and at most 1.0 eV, which passes the limit of 3% that was set beforehand. On 58 measured first bands of closed shells, many with heavy atoms, G₀W₀ is off by a mean of 0.15 eV (1.3%) and at most 0.5 eV, which passes the limit of 3% that was set beforehand. Radicals' aren't checked.", "On 16 measured polarisabilities (of hydrides, halides, three metallocenes and OsO4), ωB97M-V is off by a mean of 0.31 Å³ (3.6%), which passes the limit of 6% that was set beforehand, as do its trends. It had no case like this one, so this counts as unchecked."], "vertical_ionisation_energy_eV": {"ωB97M-V": 12.07, "PBE0-D3(BJ)": 11.89, "r²SCAN-D4": 11.61, "B2GP-PLYP-D3(BJ)": 12.07, "CCSD(T)": 12.15}, "Hartree–Fock_orbitals_[binding_eV,kinetic_eV,electrons]": [[12.8, 28.3, 2, "moved to the ionisation energy"], [13.0, 26.9, 2], [14.3, 45.5, 2], [14.3, 61.9, 2], [16.4, 48.6, 2], [16.9, 57.1, 2], [18.1, 42.8, 2], [19.2, 56.8, 2], [22.1, 50.8, 2], [30.2, 16.4, 2], [37.4, 73.5, 2], [38.3, 70.6, 2], [209.7, 296.7, 2], [560.2, 794.3, 4]], "BEB_cross_section_Å²": {"15 eV": 0.48, "20 eV": 1.91, "30 eV": 4.41, "50 eV": 6.8, "70 eV": 7.54, "100 eV": 7.61, "200 eV": 6.34, "500 eV": 3.87, "1000 eV": 2.38}, "its_peak": {"eV": 86, "Å²": 7.66}, "BEB_rate_coefficient_for_Maxwellian_electrons_m³_per_s": {"kT = 2 eV": {"value": 6.5e-17, "with_the_methods'_highest_and_lowest_ionisation_energies": [6.4e-17, 7.6e-17]}, "kT = 3 eV": {"value": 7.7e-16, "with_the_methods'_highest_and_lowest_ionisation_energies": [7.6e-16, 8.5e-16]}, "kT = 5 eV": {"value": 6.6e-15, "with_the_methods'_highest_and_lowest_ionisation_energies": [6.6e-15, 7e-15]}, "kT = 10 eV": {"value": 4.3e-14, "with_the_methods'_highest_and_lowest_ionisation_energies": [4.2e-14, 4.4e-14]}}, "on_G₀W₀'s_levels": {"G₀W₀_levels_[binding_eV,kinetic_eV,electrons,make-up]": [[12.3, 30.5, 4, "84% Cl 3p"], [12.8, 63.6, 2, "99% O 2p"], [13.3, 51.5, 2, "58% O 2p, 36% Cl 3p"], [15.0, 45.3, 2, "65% O 2p, 23% B 2p"], [15.3, 55.8, 2, "71% O 2p"], [16.7, 38.4, 2, "41% Cl 3p, 30% O 2p"], [18.0, 58.3, 2, "73% O 2p"], [20.7, 51.6, 2, "71% O 2p"], [25.8, 16.9, 2, "78% Cl 3s"], [32.5, 74.2, 2, "70% O 2s"], [33.2, 70.9, 2, "66% O 2s"], [189.0, 296.2, 2, "99% B 1s", "DFT's"], [523.7, 793.8, 4, "100% O 1s", "DFT's"]], "BEB_cross_section_Å²": {"15 eV": 0.639, "20 eV": 2.37, "30 eV": 5.14, "50 eV": 7.72, "70 eV": 8.47, "100 eV": 8.48, "200 eV": 7.0, "500 eV": 4.24, "1000 eV": 2.61}, "its_peak": {"eV": 84, "Å²": 8.56}, "BEB_rate_coefficient_for_Maxwellian_electrons_m³_per_s": {"kT = 2 eV": 8.5e-17, "kT = 3 eV": 9.7e-16, "kT = 5 eV": 8.1e-15, "kT = 10 eV": 5e-14}, "agreement": "Its first level, at 12.23 eV, is 1% above ωB97M-V's vertical ionisation energy without its spin–orbit shift. Its peak is 12% above that on Hartree–Fock's levels, and its rate at kT = 3 eV is 27% above theirs."}, "in_ωB97M-V": {"dipole_moment_D": 1.04, "mean_polarisability_Å³": 5.54}, "atoms_in_ωB97X-D3(BJ)_Å": "B 0.000 0.000 0.000; Cl -0.962 -0.672 -1.354; O 0.443 1.279 -0.040; H 0.191 1.746 -0.841; O 0.292 -0.763 1.079; H -0.062 -1.654 1.025", "run_times": ["ωB97X-D3(BJ) relaxations of a neutral species, with its vibrations, and its single points in four functionals and with spin–orbit coupling, and its ions at that structure, its Hartree–Fock orbitals and its dipole in small fields, in PySCF (6 atoms): 184 s on 4 vCPUs (AMD EPYC).", "ωB97X-D3(BJ) single points of a neutral and its cation, with the neutral's Hartree–Fock orbitals and G0W0 levels, in PySCF (6 atoms): 28 s on 4 vCPUs (AMD EPYC)."]}